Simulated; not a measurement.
{"formula": "CaMg(CO3)2", "space_group": "R-3", "property": "relaxed structure and ground state", "method": {"name": "LAK", "program": "VASP 6.6.1", "in_general": "The crystal is relaxed with density functional theory in VASP, a plane-wave PAW code, using LAK, a meta-GGA functional, with spin. DFT starts from a learned potential's guess (PET-MAD or PET-OMat) where that lies near the starting structure, and from the starting structure too where the guess goes far. A few collinear magnetic orders are tried wherever a moment survives, and the relaxation keeps the starting symmetry unless such an order lowers it. All this is at 0 K, for perfectly ordered crystals, without zero-point energy, spin–orbit coupling, a Hubbard U or long-range dispersion forces. VASP gives the energies, forces and stresses, and our own optimiser moves the atoms and the cell, with the stress corrected for the finite cutoff."}, "values": {"volume_Å3_per_atom": 10.67, "density_g_per_cm3": 2.87, "formation_energy_eV_per_atom": -2.355, "band_gap_eV": 5.95, "least_direct_gap_eV": 6.35, "magnetic_order": "none"}, "structure": {"cell": {"a": 4.812, "c": 15.955}, "sites": [["Ca", "3a", 0, 0, 0], ["Mg", "3b", 0, 0, 0.5], ["C", "6c", 0, 0, 0.2426], ["O", "18f", 0.0361, 0.2838, 0.2436]], "relaxed_in": "LAK", "starting_structure": "a measured one from the Crystallography Open Database", "before_relaxation": {"space_group": "R-3", "cell": {"a": 4.807, "c": 16.002}, "sites": [["Ca", "3a", 0, 0, 0], ["Mg", "3b", 0, 0, 0.5], ["C", "6c", 0, 0, 0.2429], ["O", "18f", 0.0354, 0.2834, 0.2439]]}}, "measured": ["Measured at 297 K: a = 4.807 Å and c = 16.002 Å (Reeder and Markgraf, American Mineralogist 71, 795, 1986; COD 9001004). The relaxed volume is 0.1% smaller. In the measured cell, the relaxed fractional coordinates put every atom within 0.01 Å of its measured place."], "notes_on_the_results": {"notes": ["Relaxed CaMg(CO₃)₂: space group R-3, 10 atoms in the primitive cell, 10.67 Å³ per atom, 2.87 g/cm³", "Neighbours: Ca has 6 O at 2.39 Å [CaO₆ octahedron]. Mg has 6 O at 2.08 Å [MgO₆ octahedron]. C has 3 O at 1.29 Å. O has 1 C at 1.29 Å, 1 Mg at 2.08 Å and 1 Ca at 2.39 Å. The shortest Ca–Mg distance is 3.85 Å.", "Formation energy: −2.355 eV per atom, from fcc Ca (space group Fm-3m), hcp Mg (space group P6_3/mmc), graphite (space group P6_3/mmc) and O₂ molecules.", "Magnetism: no moments survive from a start with parallel spins.", "Band gap (LAK): 5.95 eV, indirect, from a point near k = (0.58, −0.47, 0.11) to a point near k = (0, 0, 1.15). The least direct gap is 6.35 eV, at the zone-boundary point k = (0, 0.5, 1). Here k is in the reciprocal axes of the conventional cell."]}, "run_times": {"this_calculation": ["VASP, LAK single point, 2 runs (10 atoms): 78 s (196 k-points) and 1.9 min (4×4×4 k-mesh, spin-polarised, light settings) on 4 vCPUs.", "The learned potential PET-OMat, finite-difference Hessian to precondition DFT's relaxation (10 atoms): 9 s on 4 vCPUs (Intel Xeon).", "VASP, LAK relaxation (10 atoms, 4×4×4 k-mesh, 3 steps): 2.3 min on 4 vCPUs (Intel Xeon).", "VASP, LAK single point with band energies (10 atoms, 98 k-points, bands at 225 k-points): 7.1 min on 4 vCPUs (Intel Xeon).", "Together these used 51 vCPU-minutes."]}}